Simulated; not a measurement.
{"formula": "CsSrMn2Br8", "space_group": "P-3", "property": "relaxed structure and formation energy", "method": {"name": "r²SCAN+U+rVV10 (U = 1.7 eV on Mn)", "program": "dft", "known_error": "On oxides and halides with a U in our tests, it missed measured formation enthalpies by 0.03 eV per atom and volumes by 2% on average. Its competing phases and elements may have used any of our builds. Put on one zero, their energies agreed within 0.13 meV per atom in nine of ten, but about one magnetic run in fifty ended in another state."}, "notes": ["A learned potential took the relaxation's first steps, and DFT finished it. No distortion of lower symmetry was looked for, except any that an order of spins or orbitals brings, so the crystal may be unstable against one.", "The hull is built from a list of measured and predicted phases of these elements, in the same method. Most of those were relaxed by a learned potential and then loosely by DFT, which in a few left the potential's cell as it was.", "The energies of the metals with a U, and of O₂, F₂ and Cl₂, each have a shift that is fitted to measured formation enthalpies.", "The states at the Fermi level are averaged over about 0.1 eV.", "A label such as Br1 counts that element's sites, in the structure's order.", "The formation energy is relative to bcc Cs, fcc Sr (ferromagnetic in r²SCAN+rVV10, unlike the real metal; the moments lower that metal by about 8 meV per Sr atom), Mn's fitted energy and solid Br₂.", "Our list of phases has no other structure of this formula, so none was compared.", "r²SCAN+U+rVV10 can choose the wrong magnetic order, or give one to a crystal that really has none."], "caution": "Some of these results are doubtful; see the notes after them.", "structure": {"cell": {"a": 6.853, "c": 10.169}, "sites": [["Cs", "1a", 0, 0, 0], ["Sr", "1b", 0, 0, 0.5], ["Mn", "2d", "1/3", "2/3", 0.2383], ["Br", "2d", "1/3", "2/3", -0.0021], ["Br", "6g", 0.0194, 0.3523, 0.6867]], "relaxed_in": "r²SCAN+U+rVV10 (U = 1.7 eV on Mn)", "before_relaxation": {"source": "a calculated one from the Alexandria database", "space_group": "P-3", "cell": {"a": 7.121, "c": 10.503}, "sites": [["Cs", "1a", 0, 0, 0], ["Sr", "1b", 0, 0, 0.5], ["Mn", "2d", "1/3", "2/3", 0.251], ["Br", "2d", "1/3", "2/3", 0.0235], ["Br", "6g", 0.0002, 0.3382, 0.683]]}}, "values": {"formation_energy_eV_per_atom": -1.482, "energy_above_hull_meV_per_atom": 125, "band_gap_eV": 0.0, "states_at_fermi_level_per_eV_per_atom": 0.79, "unenhanced_sommerfeld_coefficient_mJ_per_K2_per_mol_of_atoms": 1.86, "density_g_per_cm3": 3.89, "volume_Å3_per_atom": 34.47, "magnetic_order": "ferromagnetic", "kind_of_order_is_decided_in_this_method": true, "net_moment_μB_per_formula_unit": 9.0, "dimensions_of_bonding": 3, "is_polar": false, "nearest_neighbours_Å": {"Mn–Br": 2.44, "Sr–Br": 3.02, "Cs–Br": 3.96}, "neighbours": {"Cs": "12 Br at 3.96 Å [CsBr₁₂ cuboctahedron]", "Sr": "6 Br at 3.02 Å [SrBr₆ octahedron, angles 85 to 95°]", "Mn": "4 Br (1 at 2.44 and 3 at 2.48 Å) [MnBr₄ tetrahedron]", "Br1": "1 Mn at 2.44 Å and 3 Cs at 3.96 Å", "Br2": "1 Mn at 2.48 Å, 1 Sr at 3.02 Å and 1 Cs at 3.96 Å"}, "lowest_mixture_of_other_formulas": [{"formula": "Sr2MnBr6", "space_group": "P2_1/c", "share_of_atoms": 0.375, "formation_energy_eV_per_atom": -2.037, "structure_is_from": "Alexandria"}, {"formula": "CsMnBr3", "space_group": "P6_3/mmc", "share_of_atoms": 0.278, "formation_energy_eV_per_atom": -1.643, "structure_is_from": "the Materials Project"}, {"formula": "MnBr2", "space_group": "P-3m1", "share_of_atoms": 0.208, "formation_energy_eV_per_atom": -1.259, "structure_is_from": "the Materials Project"}, {"formula": "CsBr4", "space_group": "P2_1/c", "share_of_atoms": 0.139, "formation_energy_eV_per_atom": -0.894, "structure_is_by_analogy": true}], "energy_above_that_mixture_meV_per_atom": 125}, "notes_on_the_results": {"notes": ["Through its 6 Br, Sr shares corners with 6 Mn. Through its 4 Br, Mn shares corners with 3 Sr. That count leaves out Cs.", "Occupations of the d shells' natural orbitals, out of 1 for each spin, with U = 1.7 eV on Mn: Mn, majority 1.00 × 2, 0.98, 0.97 × 2 and minority 0.09 × 3, 0.04 × 2.", "The electrons with a U may settle in several states, and this is the lowest that a search found in this cell.", "Its Fermi level lies about 0.2 eV below a gap of about 4.0 eV, with 1 hole between them for every 12 atoms.", "The crystal comes out as a metal with its U, which suits insulators: a U favours moments, and an order of charges or orbitals that would open a gap can be missed."]}, "run_times": {"relaxation_and_ground_state": ["The learned potential PET-OMat, first guess at the structure, which DFT may not use (12 atoms): 13 s on 4 vCPUs (AMD EPYC).", "r²SCAN+U+rVV10 single point, 5 runs (12 atoms, spin-polarised): from 9 s (18 k-points, light settings) to 30 s (24 k-points) on 4 vCPUs (Intel Xeon), summing to 96 s.", "r²SCAN+U+rVV10 single point, 15 runs (spin-polarised): from 7 s (12 atoms, 48 k-points, light settings) to 1.9 min (48 atoms, 48 k-points, light settings) on 16 vCPUs (Intel Xeon), summing to 7.0 min.", "r²SCAN+U+rVV10 search for the lowest filling of the orbitals, 2 runs (12 atoms, 9 k-points, spin-polarised, light settings): 16 to 34 s each on 4 vCPUs (Intel Xeon).", "r²SCAN+U+rVV10 relaxation (12 atoms, 81 k-points, spin-polarised, 7 steps): 27 s on 16 vCPUs (Intel Xeon).", "r²SCAN+U+rVV10 single point with band energies, 2 runs (12 atoms, 288 k-points, spin-polarised): 24 s (bands at 17 k-points) and 68 s (bands at 116 k-points) on 16 vCPUs (Intel Xeon).", "Together these used 2.6 vCPU-hours."]}}